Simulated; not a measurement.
{"material": "Fm-3m CaF₂(111) on monolayer WSe₂", "what": "A dielectric film's permittivity, and the inverse capacitance of its ideal interface, calculated in r²SCAN+rVV10", "check_against_measurements": "The interface capacitance from this method failed its check against measurements, so it is only an ideal, abrupt interface's and shouldn't be taken for a real device's. On six measured capacitors it did worse than guessing, being about 60 m²/F too low for two of amorphous Al₂O₃, for which sapphire stood in, and from 7 too low to 9 too high for the others. The permittivities were far better than guessing, but also missed the bars that were set beforehand: the static one through a few crystals with soft modes, and the electronic one narrowly.", "cell": {"method": "Both lattices are from r²SCAN+rVV10 in VASP, and the channel is strained to fit the film. This is the pair's smallest fit, whose faces needn't be those that would grow. The learned potential PET-MAD, with D3's dispersion, relaxed 32 placings and chose the endings and how the two lie, on a thicker channel that was then cut to one layer. r²SCAN+rVV10 in our DFT code then relaxed the stack to 0.01 eV/Å, within any symmetry that it nearly had, and with the channel's furthest plane of atoms held where that potential left it. The DFT runs have no spin. It wasn't searched for unstable modes, and nothing tests whether the two would react.", "film": {"bulk_lattice_lengths_A": [5.427, 5.427, 5.427], "atoms": 63, "thickness_between_outer_atoms_A": 20.3, "plane_at_the_interface_before_relaxing": "3 F"}, "channel": {"bulk_lattice_lengths_A": [3.299, 3.299, 13.083], "atoms": 12, "thickness_between_outer_atoms_A": 3.3, "plane_at_the_interface_before_relaxing": "4 Se", "strain_in_the_plane": "+0.7% and +0.7%"}, "shortest_distance_across": "3.02 Å, from the channel's Se to the film's F"}, "warnings": ["The film meets the channel with a bare cut of its crystal, whose atoms lack neighbours. A real, passivated face may lie further off, and each Å of vacuum adds 11.3 m²/F."], "definitions": "The permittivity is along the film's normal. For a film of thickness t, 1/C per area is t/(ε ε₀) plus this one interface's inverse capacitance, and a capacitor's other interface adds its own. t counts from where the film would begin if all its atoms had the density of its middle, and each Å by which that plane is moved into the film adds 11.29/ε m²/F. A negative value only means that the film acts thinner than t. The added oxide thickness is the same quantity in Å of SiO₂. The channel's quantum capacitance is left out, and is a further term in series, which can be far larger. Here t counts from 2.15 Å above the channel's highest atom. Our DFT code's own output counts t from the input's dielectric_boundary, midway between the two sides, so it prints another value.", "with_relaxed_ions": {"method": "r²SCAN+rVV10, on 6×6 k-points with 0.026 eV of Fermi–Dirac smearing. A charged sheet over the film draws in 3×10¹² electrons per cm², and the values come from a straight line through the potential's change in the film. The ions relax in its field, at 0 K, with the film free along its normal and in shear but clamped in its plane. In a first attempt the gate moved an atom by 1.69 Å, so the stack was relaxed more tightly beforehand. That moved atoms up to 0.95 Å from the structure below, and for these values t counts from 2.13 Å above the highest atom under the film.", "program": "Our DFT code (PAW, 500 eV)", "known_error": "The permittivity was a median of 4% from measurements at room temperature, on 39 crystals, but four of the five measured above 30 came out 18 to 110% too high. The inverse capacitance failed its check, and in trials on about 40 stacks a thicker film, a tighter relaxation or an electrode's finer k-mesh moved it by up to 0.8 m²/F, but for one that then fell into another structure.", "warnings": ["Some of these results are doubtful; see the notes after them."], "errors_from_the_lines_bend_and_any_leak_alone": {"permittivity": 0.02, "inverse_capacitance_m2_per_F": 0.04}, "static_permittivity": 6.91, "inverse_interface_capacitance_m2_per_F": 8.4, "added_oxide_thickness_A": 2.9, "notes_on_the_results": {"warnings": ["The structure below isn't a minimum, as a tighter relaxation moved atoms by up to 0.95 Å. The frozen values are from before that and the relaxed ones from after, so they differ by more than the ions' response."]}}, "with_frozen_ions": {"method": "r²SCAN+rVV10, on 6×6 k-points with 0.026 eV of Fermi–Dirac smearing. A charged sheet over the film draws in 3×10¹² electrons per cm², and the values come from a straight line through the potential's change in the film. The ions are frozen.", "program": "Our DFT code (PAW, 500 eV)", "known_error": "The permittivity was 5% too high on average, against 36 measured crystals. This inverse capacitance wasn't compared with measurements. A k-mesh twice as fine moved it by up to 0.3 m²/F on ten electrodes. VASP repeated it within 0.5 on five of the six stacks that had a value in both codes.", "warnings": ["Some of these results are doubtful; see the notes after them."], "errors_from_the_lines_bend_and_any_leak_alone": {"permittivity": 0.0005, "inverse_capacitance_m2_per_F": 0.01}, "electronic_permittivity": 2.21, "inverse_interface_capacitance_m2_per_F": 11.4, "added_oxide_thickness_A": 4.0, "notes_on_the_results": {"warnings": ["The structure below isn't a minimum, as a tighter relaxation moved atoms by up to 0.95 Å. The frozen values are from before that and the relaxed ones from after, so they differ by more than the ions' response."]}}, "bulk_crystal": {"method": "The dielectric response of the film's bulk crystal in r²SCAN+rVV10, along the film's normal, at 0 K and in a fixed cell", "program": "our DFT code", "known_error": "Against measurements, the electronic value was 5% too high on average (41 crystals). The static one was a median of 5% off (43), but up to 60% too high where a mode is soft, and over three times too high in rutile.", "pressure_at_this_lattice_GPa": -0.5, "static_permittivity": 7.05, "electronic_permittivity": 2.2}, "structure": {"about": "As relaxed above. The first 63 atoms are the film's.", "cell_in_the_plane_A": [[0.0, 6.647], [-5.756, -3.323]], "symbols": "F Ca F F Ca F F Ca F F Ca F F Ca F F Ca F F Ca F F Ca F F Ca F F Ca F F Ca F F Ca F F Ca F F Ca F F Ca F F Ca F F Ca F F Ca F F Ca F F Ca F F Ca F Se W Se Se W Se Se W Se Se W Se", "positions_A": "-3.90 2.27 32.55; -3.90 0.05 31.76; -1.98 1.16 30.97; -3.90 0.05 29.43; -1.98 1.16 28.64; -3.90 2.27 27.86; -1.98 1.16 26.30; -3.90 2.27 25.52; -3.90 0.05 24.74; -3.90 2.27 23.17; -3.90 0.05 22.40; -1.98 1.16 21.62; -3.90 0.05 20.05; -1.98 1.16 19.27; -3.90 2.27 18.50; -1.98 1.16 16.93; -3.90 2.26 16.15; -3.90 0.05 15.37; -3.90 2.27 13.82; -3.90 0.05 13.04; -1.97 1.15 12.31; -5.82 -1.06 32.55; -5.82 3.37 31.76; -3.90 4.48 30.97; -5.82 3.37 29.43; -3.90 -2.16 28.64; -5.82 -1.06 27.86; -3.90 4.48 26.30; -5.82 -1.06 25.52; -0.06 0.05 24.74; -5.82 -1.06 23.17; -0.06 0.05 22.40; -3.90 4.48 21.62; -0.06 0.05 20.05; -3.90 4.48 19.27; -5.82 -1.06 18.50; -3.90 -2.17 16.93; -5.82 -1.06 16.15; -5.82 3.37 15.36; -5.81 -1.05 13.82; -5.81 3.37 13.04; -3.90 -2.16 12.24; -1.98 5.59 32.55; -1.98 3.37 31.76; -5.82 1.16 30.97; -1.98 3.37 29.43; -0.06 4.48 28.64; -1.98 5.59 27.86; -5.82 1.16 26.30; -1.98 5.59 25.52; -1.98 3.37 24.74; -1.98 5.59 23.17; -1.98 3.37 22.40; -5.82 1.16 21.62; -1.98 3.37 20.05; -5.82 1.16 19.27; -1.98 5.59 18.50; -5.82 1.16 16.93; -1.98 5.59 16.15; -1.98 3.37 15.37; -1.98 5.58 13.83; -1.98 3.38 13.04; -0.06 4.48 12.23; -2.20 1.35 6.01; -1.24 -0.31 7.66; -2.21 1.36 9.30; -2.20 4.69 6.00; -1.24 3.02 7.66; -2.20 4.68 9.32; -5.08 -0.31 6.00; -4.12 -1.97 7.66; -5.08 -0.31 9.32; -5.08 3.02 6.00; -4.13 1.36 7.66; -5.08 3.02 9.32"}, "run_times": ["structure search with the learned potential PET-MAD and D3 (87 atoms): 130 s on 16 vCPUs (AMD EPYC).", "r²SCAN+rVV10 relaxation of the stack in our DFT code (75 atoms): 314 s on 16 vCPUs (AMD EPYC).", "r²SCAN+rVV10 gating of the stack with frozen ions in our DFT code (75 atoms): 541 s on 16 vCPUs (AMD EPYC).", "r²SCAN+rVV10 gating of the stack with relaxed ions in our DFT code, 2 runs (75 atoms): 2,059 to 2,752 s each on 32 vCPUs (AMD EPYC).", "r²SCAN+rVV10 dielectric response of the bulk crystal in our DFT code (3 atoms): 15 s on 16 vCPUs (AMD EPYC)."]}